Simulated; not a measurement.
{"material": "GaN with Li on 8.33% of the cation sites and P on 8.33% of the cation sites, stress-free", "wanted": "its permittivity, stiffness and piezoelectric constants", "series": ["GaN with 4 Li on cation sites and 4 X on cation sites, in a cell of 48 formula units, stress-free: the element X changes", "GaN with n Li on cation sites and n P on cation sites, in a cell of 48 formula units, stress-free: the number n changes"], "method": "Plane-wave PAW DFT in our DFT code, at 0 K, in a neutral periodic cell of 48 formula units, Ga40Li4P4N48, with a smooth cutoff centred at 570 eV (510 in HSE06). Structures were searched with the learned potential PET-MAD, and relaxed on the forces of r²SCAN+rVV10. The cations are in one fixed quasi-random arrangement. The cell's a and c are relaxed, and it keeps its hexagonal shape. Values in r²SCAN, PBEsol, LDA and HSE06 are each relaxed again in that functional, on its own lattice. Gaps are between the last filled and the first empty level on four k-points that include Γ, after a search for lower electronic states. Optical permittivities and Born charges are by perturbation theory, on k-points that our DFT code refines. The ions' harmonic response, the stiffness and the Berry phases are by finite differences on a shifted 2×2×2 k-mesh, and in HSE06 on those four points.", "definitions": "Permittivities are relative and at fixed strain, stiffnesses are at fixed field, and piezoelectric constants are the proper ones. All are those of one domain, with no part from moving walls, hopping defects or a change of phase. Axis 3 is c, from a cation to the anion that it bonds along c, and the tensors are averaged about it. d33f = e33/C33 and e31f = e31 − e33·C13/C33 are a clamped film's, kt² = e33²/(e33² + ε₀·ε33·C33), and the sound speed is the longitudinal one at open circuit. The effective polar frequency is that at which one vibration with all the Born charges' strength would give the ions' part of the permittivity. The shifts are means along axis 3, for a field or a strain along it, and linearity is tested only there. Coordinations are Hoppe's effective ones.", "known_errors": ["Mean errors of r²SCAN+rVV10 against measurements at room temperature, with marks that were set beforehand: undoped wurtzites' stiffness, 5% on 15 values (mark 10%); undoped wurtzites' piezoelectric constants, 17% on 6 values (mark 20%); undoped wurtzites' static permittivity, 8% on 5 values (mark 15%); d33 in wurtzite alloys other than AlScN, 57% on 4 values (mark 30%), which misses; their gain in d33, 37% on 6 changes with doping (mark 50%); wurtzites' optical permittivity, 12% on 11 values (mark 10%) and 37% on 5 changes with doping (mark 50%), which misses.", "For GaN alone, the sizes were off by these amounts: static permittivity +0 to +1% (2 values); stiffness −2 to +5% (5 values); optical permittivity +1% (1 value).", "Most alloys' measured values are films' or resonators', and laboratories differ by up to about half, so that error may not all be the method's. Strained films, GaN's piezoelectric constants and hosts other than AlN, GaN and ZnO weren't checked against measurements.", "Against denser k-meshes, in three alloys, the semilocal permittivities, stiffnesses and e33 moved by 0.2% at most, and the shears' e by under 2%.", "In 8 polar cells VASP, along our DFT code's patterns of shifts, differed on average by 12.6% in the ions' part of ε33, 1.2% in e33 and 0.3% in C33.", "In 12 nitride alloys, the standard deviation between two or three quasi-random arrangements was 0 to 8% in e33, 1 to 12% in d33f and 0 to 5% in ε33."], "doubts": ["Some of these results are doubtful; see the notes after them."], "phases": {"wurtzite": {"static_permittivity_33": {"r²SCAN+rVV10": 12.58, "r²SCAN": 12.8, "PBEsol": 13.49, "LDA": 12.96, "HSE06": 12.57}, "static_permittivity_11": {"r²SCAN+rVV10": 10.87, "r²SCAN": 10.97, "PBEsol": 11.6, "LDA": 11.12, "HSE06": 10.57}, "optical_permittivity_33": {"r²SCAN+rVV10": 5.59, "r²SCAN": 5.56, "PBEsol": 6.17, "LDA": 5.96, "HSE06": 5.19}, "optical_permittivity_11": {"r²SCAN+rVV10": 5.38, "r²SCAN": 5.37, "PBEsol": 5.92, "LDA": 5.72, "HSE06": 5.03}, "e33_C_per_m2": {"r²SCAN+rVV10": 0.48, "r²SCAN": 0.35, "PBEsol": 0.45, "LDA": 0.53, "HSE06": 0.31}, "e31_C_per_m2": {"r²SCAN+rVV10": -0.43, "r²SCAN": -0.39, "PBEsol": -0.43, "LDA": -0.47, "HSE06": -0.42}, "e15_C_per_m2": {"r²SCAN+rVV10": -0.26, "r²SCAN": -0.23, "PBEsol": -0.25, "LDA": -0.28, "HSE06": -0.24}, "d33_pm_per_V": {"r²SCAN+rVV10": 2.3, "r²SCAN": 1.8, "PBEsol": 2.3, "LDA": 2.5, "HSE06": 1.7}, "d31_pm_per_V": {"r²SCAN+rVV10": -1.5, "r²SCAN": -1.3, "PBEsol": -1.5, "LDA": -1.6, "HSE06": -1.3}, "d15_pm_per_V": {"r²SCAN+rVV10": -3.1, "r²SCAN": -2.7, "PBEsol": -3.2, "LDA": -3.4, "HSE06": -2.7}, "d33f_pm_per_V": {"r²SCAN+rVV10": 1.49, "r²SCAN": 1.11, "PBEsol": 1.49, "LDA": 1.62, "HSE06": 0.99}, "e31f_C_per_m2": {"r²SCAN+rVV10": -0.56, "r²SCAN": -0.49, "PBEsol": -0.55, "LDA": -0.62, "HSE06": -0.5}, "thickness_coupling_kt2_percent": {"r²SCAN+rVV10": 0.6, "r²SCAN": 0.3, "PBEsol": 0.6, "LDA": 0.7, "HSE06": 0.3}, "C33_GPa": {"r²SCAN+rVV10": 322, "r²SCAN": 314, "PBEsol": 302, "LDA": 325, "HSE06": 311}, "C11_GPa": {"r²SCAN+rVV10": 317, "r²SCAN": 313, "PBEsol": 297, "LDA": 317, "HSE06": 318}, "C12_GPa": {"r²SCAN+rVV10": 119, "r²SCAN": 114, "PBEsol": 111, "LDA": 120, "HSE06": 115}, "C13_GPa": {"r²SCAN+rVV10": 89, "r²SCAN": 86, "PBEsol": 85, "LDA": 92, "HSE06": 86}, "C44_GPa": {"r²SCAN+rVV10": 85, "r²SCAN": 85, "PBEsol": 79, "LDA": 84, "HSE06": 87}, "sound_speed_along_c_km_per_s": {"r²SCAN+rVV10": 7.59, "r²SCAN": 7.52, "PBEsol": 7.37, "LDA": 7.55, "HSE06": 7.48}, "gap_eV": {"r²SCAN+rVV10": 1.2, "r²SCAN": 1.21, "PBEsol": 0.8, "LDA": 0.89, "HSE06": 2.12}, "lattice_constants_A": {"r²SCAN+rVV10": [3.158, 5.152], "r²SCAN": [3.166, 5.165], "PBEsol": [3.164, 5.164], "LDA": [3.134, 5.116], "HSE06": [3.166, 5.159]}, "what_explains_them_in_r²SCAN+rVV10": {"c_over_a": 1.631, "mean_u": 0.3784, "least_and_most_buckling_of_a_column_A": [0.47, 0.76], "volume_per_cation_site_A3": 22.25, "density_g_per_cm3": 5.618, "by_element": {"Ga": {"coordination": 3.7, "bond_A": 1.926, "bader_charge_e": 1.66, "born_charge_11_33_e": [2.67, 2.79], "shift_against_N_pm_per_MV_per_cm": 0.35, "shift_against_N_pm_per_percent_of_strain": 0.64}, "Li": {"coordination": 3.9, "bond_A": 2.007, "bader_charge_e": 0.87, "born_charge_11_33_e": [0.93, 1.04], "shift_against_N_pm_per_MV_per_cm": 0.32, "shift_against_N_pm_per_percent_of_strain": 0.22}, "P": {"coordination": 3.8, "bond_A": 1.688, "bader_charge_e": 3.42, "born_charge_11_33_e": [3.67, 3.38], "shift_against_N_pm_per_MV_per_cm": 0.03, "shift_against_N_pm_per_percent_of_strain": 0.7}, "N": {"coordination": 3.5, "bond_A": 1.882, "bader_charge_e": -1.74, "born_charge_11_33_e": [-2.61, -2.69]}}, "largest_shear_stress_that_the_held_shape_leaves_GPa": 1.0, "effective_polar_frequency_11_33_per_cm": [505, 458], "ions'_part_of_the_permittivity_33": {"linear": 7.0, "between fields of ±1 MV/cm": 7.0}, "with_the_ions_clamped": {"e33_C_per_m2": -0.77, "C33_GPa": 451}, "ions'_part_of_e33_C_per_m2": {"linear": 1.25, "between strains of ±0.5%": 1.25}}}}, "changes": {"from": "GaN, stress-free", "the wurtzite phase's static permittivity along c": {"r²SCAN+rVV10": 2.04, "r²SCAN": 2.17, "PBEsol": 2.3, "LDA": 2.26, "HSE06": 2.29, "methods_agree_on_the_sign": "yes"}, "the wurtzite phase's e33, in C/m²": {"r²SCAN+rVV10": -0.31, "r²SCAN": -0.38, "PBEsol": -0.3, "LDA": -0.28, "HSE06": -0.46, "methods_agree_on_the_sign": "yes"}, "the wurtzite phase's d33 with its plane clamped, in pm/V": {"r²SCAN+rVV10": -0.47, "r²SCAN": -0.71, "PBEsol": -0.47, "LDA": -0.36, "HSE06": -0.93, "methods_agree_on_the_sign": "yes"}, "the wurtzite phase's thickness coupling kt², in %": {"r²SCAN+rVV10": -1.0, "r²SCAN": -1.1, "PBEsol": -0.9, "LDA": -1.0, "HSE06": -1.3, "methods_agree_on_the_sign": "yes"}, "the wurtzite phase's C33, in GPa": {"r²SCAN+rVV10": -82, "r²SCAN": -85, "PBEsol": -80, "LDA": -84, "HSE06": -90, "methods_agree_on_the_sign": "yes"}}, "r²SCAN+rVV10_structure_of_the_wurtzite_phase": {"cell_A": [[9.474, 0.0, 0.0], [0.0, 10.94, 0.0], [0.0, 0.0, 10.304]], "fractional_positions": {"Ga": "0.9965 0.9973 0.9993; 0.1690 0.2489 0.9955; 0.0034 0.1655 0.2519; 0.1646 0.4127 0.2526; 0.0054 0.9978 0.5046; 0.1730 0.2419 0.5060; 0.0002 0.1670 0.7522; 0.1737 0.4192 0.7423; 0.9998 0.4987 0.9930; 0.1748 0.7498 0.9909; 0.9988 0.6638 0.2557; 0.1739 0.9187 0.2579; 0.0039 0.5041 0.5054; 0.1623 0.7556 0.5100; 0.0023 0.6700 0.7527; 0.1715 0.9164 0.7504; 0.3389 0.9979 0.9946; 0.5023 0.2497 0.9951; 0.3334 0.1664 0.2528; 0.4959 0.4146 0.2486; 0.4927 0.2425 0.5108; 0.3383 0.1630 0.7495; 0.3351 0.5036 0.9896; 0.4964 0.7489 0.9771; 0.5045 0.9350 0.2548; 0.4989 0.7572 0.5037; 0.4977 0.9167 0.7507; 0.8293 0.2514 0.9943; 0.6621 0.1700 0.2520; 0.6610 0.9997 0.5044; 0.8326 0.2438 0.5028; 0.6623 0.1686 0.7543; 0.8314 0.4168 0.7459; 0.6643 0.4988 0.9817; 0.8263 0.7534 0.9956; 0.8258 0.9237 0.2556; 0.6591 0.4991 0.5039; 0.8359 0.7551 0.5045; 0.6640 0.6660 0.7427; 0.8318 0.9190 0.7554", "Li": "0.3335 0.9990 0.5035; 0.4985 0.4197 0.7450; 0.3357 0.6663 0.7414; 0.6676 0.0017 0.9977", "P": "0.3384 0.6520 0.2555; 0.3308 0.4954 0.4986; 0.8358 0.4191 0.2569; 0.6664 0.6585 0.2605", "N": "0.9995 0.9964 0.1907; 0.1651 0.2526 0.1865; 0.0013 0.1693 0.4376; 0.1817 0.4267 0.4390; 0.0002 0.0022 0.6913; 0.1668 0.2513 0.6910; 0.9987 0.1683 0.9434; 0.1680 0.4181 0.9363; 0.9806 0.4911 0.1988; 0.1977 0.7318 0.2023; 0.9987 0.6659 0.4381; 0.1620 0.9107 0.4370; 0.0014 0.5002 0.6891; 0.1616 0.7514 0.6901; 0.9997 0.6667 0.9514; 0.1659 0.9164 0.9448; 0.3342 0.9994 0.1858; 0.4985 0.2540 0.1889; 0.3328 0.1732 0.4338; 0.4792 0.4286 0.4382; 0.3329 0.9994 0.6957; 0.4995 0.2488 0.6904; 0.3337 0.1672 0.9410; 0.4981 0.4184 0.9547; 0.3281 0.5114 0.1962; 0.5034 0.7068 0.2076; 0.3339 0.6443 0.4230; 0.5050 0.9112 0.4323; 0.3255 0.5004 0.6497; 0.5066 0.7516 0.6817; 0.3328 0.6641 0.9390; 0.4996 0.9124 0.9401; 0.6698 0.0078 0.1918; 0.8298 0.2792 0.1973; 0.6645 0.1719 0.4389; 0.8350 0.4183 0.4192; 0.6681 0.0019 0.6898; 0.8350 0.2515 0.6868; 0.6681 0.1739 0.9393; 0.8349 0.4192 0.9365; 0.6867 0.5055 0.2095; 0.8036 0.7368 0.1988; 0.6691 0.6621 0.4203; 0.8333 0.9184 0.4416; 0.6750 0.5026 0.6810; 0.8341 0.7501 0.6891; 0.6669 0.6645 0.9355; 0.8381 0.9129 0.9399"}}, "notes_on_the_results": {"doubts": ["The methods disagree widely on the wurtzite phase's d33 with its plane clamped, in pm/V: from 0.99 to 1.62."]}, "run_times": ["one phase's search with PET-MAD, and its r²SCAN+rVV10 relaxations in our DFT code, 2 runs (96 atoms): 92 to 139 s each on 8 vCPUs (Intel Xeon).", "r²SCAN+rVV10 relaxations and responses to fields and strains, for 1 phase, in our DFT code (96 atoms): 134 s on one H100.", "the phases relaxed again in r²SCAN, in our DFT code, with steps from PET-MAD (96 atoms): 81 s on 8 vCPUs (Intel Xeon).", "r²SCAN relaxations and responses to fields and strains, for 1 phase, in our DFT code (96 atoms): 5,647 s on 16 vCPUs (Intel Xeon).", "the phases relaxed again in PBEsol, in our DFT code, with steps from PET-MAD (96 atoms): 34 s on 8 vCPUs (Intel Xeon).", "PBEsol relaxations and responses to fields and strains, for 1 phase, in our DFT code (96 atoms): 2,897 s on 16 vCPUs (AMD EPYC).", "the phases relaxed again in LDA, in our DFT code, with steps from PET-MAD (96 atoms): 64 s on 8 vCPUs (Intel Xeon).", "LDA relaxations and responses to fields and strains, for 1 phase, in our DFT code (96 atoms): 9,547 s on 16 vCPUs (Intel Xeon).", "HSE06 relaxations and responses to fields and strains, for 1 phase, in our DFT code (96 atoms): 15,489 s on 16 vCPUs (Intel Xeon)."]}